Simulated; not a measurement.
{"material": "amorphous SiO₂/largely crystalline HfO₂ with an oxide layer of 50% V and 50% Y, at 3.6×10¹⁴ cations/cm²", "family": "thinner and thicker dipole layers between amorphous silica and largely crystalline hafnia", "design": {"dopant": "V", "codopant": "Y", "share": 50, "cations": 4}, "added_cations_1e14_per_cm2": {"V": 1.81, "Y": 1.81}, "method": "Learned potentials made this structure. NEP89 quenched the two films, and PET-MAD relaxed them, and then, with every mass set to 25 u, melted the middle of the stack at 5000 K, held it at 3200 K for 4.5 ps, cooled it to 1400 K in 9 ps and then to 100 K, and relaxed it. r²SCAN at 500 eV (PAW, Γ point, dipole correction) then relaxed it for up to 12 steps, towards 0.12 eV/Å. Atoms tagged 0 stayed where the potentials put them, and those tagged 2 moved as one body. The undoped stacks' and crystalline oxides' values were calculated beforehand in the DFT code, with the same PAW files. A threshold shift is the vacuum step of a blank, which is the same stack with a layer of HfO₂, less this stack's. The blank's layer has as many cations as this one. What HSE06 adds to the blank is taken from a blank with eight. No cell was tested for whether bonds still join the silica to the hafnia.", "check_against_measurements": "At this dose the method failed its check. With La, Al and Y, mean shifts from the blank were 0.165 V off, where predicting no shift gives 0.166, though the three came out in the measured order. From the stack with no layer, which wasn't the check's zero, they were 0.05 V off. The measured values were interpolated or scaled from other doses, and the other elements and quantities are unchecked at this one. No measured shift was compared for V. Measured with Y alone, in other stacks: −0.14 V for 0.1 nm of its oxide, and −0.22 V for 0.7 nm (Zheng et al., IEEE Transactions on Electron Devices, 2022).", "limits": "There is no silicon channel, gate metal or fixed charge, and the layer was put at the interface by hand. The potentials have no explicit long-range electrostatics. PET-MAD's energies favour large dipoles more than r²SCAN's do, so it probably exaggerates differences between layers. The slab's free faces can set its gap. The melt's height is fixed by an assumed volume for each oxide, which the added thickness mostly repeats.", "note": "This is one small glass. Its step scatters from glass to glass by 0.6 to 1.2 V, depending on the layer, so only the mean of many is a prediction. A state's shares are as the DFT code divides it among the atoms, and another division would give other shares.", "zero_of_the_shifts": "The blank only adds HfO₂ to HfO₂, which should shift nothing, yet its vacuum step lies 0.21 ± 0.05 V from that of the stack with no layer, for an unknown cause. So the zero of these shifts is unsure by about that much, and those from the blank were mostly more negative than the measured ones. This layer's mean shift is negative from the blank and positive from the stack with no layer, so the calculation doesn't show which way it moves a threshold.", "threshold_shift_of_all_cells_V": {"mean": -0.202, "standard_error": 0.075, "cells": 128, "mean_from_the_stack_with_no_layer": 0.011}, "r2SCAN": {"vacuum_step_hafnia_less_silica_eV": -1.25, "slab_gap_eV": 2.411, "highest_filled_state_shares": {"O": 0.94, "Si": 0.0, "Hf": 0.06, "V": 0.0, "Y": 0.0}, "lowest_empty_state_shares": {"O": 0.23, "Si": 0.0, "Hf": 0.04, "V": 0.73, "Y": 0.0}, "threshold_shift_V": -0.421, "largest_force_left_eV_per_angstrom": 0.11, "dopants": {"V": {"effective_coordination_number": 3.62, "oxygen_bond_angstrom": 1.718, "share_of_its_oxygens_on_Si": 0.0, "share_of_its_oxygens_on_Hf": 0.62}, "Y": {"effective_coordination_number": 5.37, "oxygen_bond_angstrom": 2.276, "share_of_its_oxygens_on_Si": 0.45, "share_of_its_oxygens_on_Hf": 0.55}}, "Si_O_Si_bridges": 44, "oxygens_on_one_Si": 8, "O_O_bonds": 0}, "structure_from_the_learned_potentials": {"cell_angstrom": [10.5, 10.5, 28.0], "elements": "O Si O O O O O O O O O O O Si Si Si O O Si Si O O O O Si Si O Si Si O Si O Si O O O O Si O Si Si O O O Si O O O O O Si O O O O O O O Si O Si O Si O O Si Si Si Si O O O Hf O O Hf Hf O O O O O O O O O O O O Hf O O O Hf O Hf O O O O O O Hf O Hf O O Hf Hf Hf O O Hf O O O Hf Hf O O O O Hf O Hf Hf O Hf O Hf O Hf O O Hf Hf O O O Hf O O O Hf V O O Y O O O O Y V O O", "tags": "011001110001000011001101111100011001001110000010100101100001111000110011111211222221112122211112112122211122112122221122112121221122211222111212111111111111", "positions_angstrom": [[9.02, 7.674, 6.111], [7.98, 7.976, 12.117], [0.424, 5.163, 12.496], [6.569, 7.898, 8.721], [5.704, 0.952, 7.763], [1.287, 7.072, 10.915], [5.4, 5.592, 10.214], [2.739, 1.665, 9.71], [7.184, 9.766, 6.173], [5.627, 4.313, 5.545], [6.888, 3.154, 7.43], [1.149, 2.881, 11.363], [9.786, 10.264, 6.071], [10.114, 6.482, 6.449], [3.222, 9.884, 6.391], [6.782, 3.162, 5.802], [8.893, 8.251, 13.418], [0.799, 7.516, 13.659], [4.653, 4.762, 6.811], [9.652, 3.538, 6.086], [6.048, 4.196, 12.168], [9.342, 3.313, 12.658], [3.261, 10.345, 7.943], [5.772, 2.896, 9.804], [6.458, 5.635, 12.912], [2.178, 8.004, 9.894], [3.385, 8.563, 10.94], [9.905, 7.585, 14.495], [9.175, 4.836, 8.708], [6.327, 1.685, 5.311], [5.993, 0.391, 6.239], [7.071, 10.225, 9.951], [3.653, 9.852, 11.996], [0.166, 2.249, 5.944], [3.303, 5.57, 6.386], [9.457, 6.018, 14.776], [5.41, 5.811, 7.777], [2.508, 6.942, 6.803], [4.944, 0.127, 11.394], [5.155, 4.049, 10.785], [7.744, 8.885, 9.391], [2.224, 7.022, 8.396], [3.272, 8.268, 6.311], [9.987, 6.098, 8.041], [8.67, 9.215, 6.602], [1.891, 0.118, 5.77], [8.581, 8.196, 10.616], [4.352, 3.371, 7.647], [7.24, 1.141, 12.198], [10.084, 5.055, 5.639], [0.534, 0.724, 6.474], [9.786, 4.367, 10.147], [1.067, 7.062, 6.092], [2.677, 0.758, 12.075], [5.401, 6.74, 13.302], [8.748, 9.251, 8.223], [8.274, 3.358, 5.23], [9.363, 3.619, 7.669], [5.638, 2.512, 8.236], [3.726, 3.416, 11.305], [6.535, 10.441, 11.468], [2.799, 6.179, 13.0], [10.39, 3.877, 11.55], [4.597, 10.316, 5.671], [0.81, 0.624, 8.103], [6.348, 6.304, 8.977], [2.612, 2.19, 11.242], [1.368, 6.533, 12.453], [2.168, 0.381, 8.993], [7.698, 5.417, 8.972], [7.605, 6.394, 12.068], [1.565, 9.496, 9.68], [3.908, 6.957, 14.492], [8.626, 3.34, 15.312], [5.375, 2.367, 17.631], [2.045, 0.844, 22.337], [5.426, 7.984, 17.796], [4.522, 8.229, 15.968], [3.794, 7.242, 22.769], [3.794, 10.049, 22.71], [7.293, 10.051, 22.718], [7.296, 1.993, 22.768], [3.795, 4.8, 22.715], [6.592, 4.348, 16.906], [4.88, 6.145, 18.143], [3.604, 3.636, 19.114], [9.034, 4.847, 20.761], [5.58, 10.071, 17.377], [9.043, 7.568, 20.954], [9.044, 0.846, 22.34], [5.543, 10.095, 20.756], [1.712, 8.919, 16.879], [9.852, 8.298, 15.963], [7.267, 2.409, 16.883], [1.52, 5.995, 18.202], [2.045, 6.094, 22.342], [0.256, 0.198, 15.213], [9.016, 6.046, 17.718], [9.033, 10.095, 20.756], [0.486, 4.35, 16.298], [7.292, 4.802, 22.723], [5.543, 4.846, 20.761], [5.546, 0.845, 22.341], [9.012, 2.961, 17.847], [4.519, 4.4, 17.37], [3.819, 8.47, 19.068], [3.794, 1.99, 22.768], [0.295, 3.431, 21.242], [9.456, 1.329, 18.875], [2.323, 2.207, 18.538], [2.042, 4.842, 20.759], [3.867, 9.266, 13.491], [3.796, 8.68, 21.239], [2.045, 2.316, 20.95], [5.545, 7.567, 20.956], [2.042, 10.091, 20.754], [5.44, 0.749, 18.895], [10.498, 4.742, 18.064], [0.292, 10.05, 22.707], [0.295, 7.242, 22.768], [3.504, 0.816, 19.043], [7.436, 1.307, 18.77], [0.295, 8.679, 21.238], [0.1, 8.373, 19.066], [7.294, 3.436, 21.245], [8.789, 8.138, 17.934], [7.296, 7.244, 22.77], [3.795, 3.431, 21.241], [0.491, 3.062, 19.197], [7.785, 5.66, 16.033], [0.296, 1.991, 22.767], [9.043, 6.096, 22.345], [5.547, 2.318, 20.956], [7.186, 8.464, 19.031], [10.309, 4.021, 14.497], [5.546, 6.095, 22.346], [9.045, 2.319, 20.954], [0.293, 4.8, 22.713], [2.834, 0.681, 15.714], [1.967, 7.832, 18.55], [4.035, 5.394, 15.644], [2.044, 7.565, 20.952], [7.187, 7.452, 16.59], [7.294, 8.685, 21.242], [2.84, 2.266, 15.164], [0.754, 0.892, 17.862], [6.745, 1.335, 15.293], [4.855, 10.409, 15.267], [1.441, 2.843, 14.273], [4.309, 2.304, 14.394], [2.855, 3.106, 16.748], [9.175, 10.158, 17.566], [7.275, 2.676, 13.583], [0.366, 10.037, 16.635], [6.998, 4.989, 14.271], [6.756, 9.015, 12.265]]}, "structure_after_r2SCAN": {"cell_angstrom": [10.5, 10.5, 28.0], "elements": "O Si O O O O O O O O O O O Si Si Si O O Si Si O O O O Si Si O Si Si O Si O Si O O O O Si O Si Si O O O Si O O O O O Si O O O O O O O Si O Si O Si O O Si Si Si Si O O O Hf O O Hf Hf O O O O O O O O O O O O Hf O O O Hf O Hf O O O O O O Hf O Hf O O Hf Hf Hf O O Hf O O O Hf Hf O O O O Hf O Hf Hf O Hf O Hf O Hf O O Hf Hf O O O Hf O O O Hf V O O Y O O O O Y V O O", "tags": "011001110001000011001101111100011001001110000010100101100001111000110011111211222221112122211112112122211122112122221122112121221122211222111212111111111111", "positions_angstrom": [[9.02, 7.674, 6.111], [8.08, 7.957, 12.087], [0.57, 5.124, 12.42], [6.569, 7.898, 8.721], [5.704, 0.952, 7.763], [1.386, 7.056, 10.869], [5.41, 5.586, 10.214], [2.811, 1.646, 9.685], [7.184, 9.766, 6.173], [5.627, 4.313, 5.545], [6.888, 3.154, 7.43], [1.211, 2.845, 11.271], [9.786, 10.264, 6.071], [10.114, 6.482, 6.449], [3.222, 9.884, 6.391], [6.782, 3.162, 5.802], [9.026, 8.207, 13.368], [0.971, 7.51, 13.546], [4.653, 4.762, 6.811], [9.652, 3.538, 6.086], [6.156, 4.174, 12.122], [9.47, 3.284, 12.611], [3.261, 10.345, 7.943], [5.798, 2.887, 9.799], [6.593, 5.605, 12.856], [2.228, 8.017, 9.854], [3.476, 8.587, 10.845], [10.092, 7.552, 14.393], [9.175, 4.836, 8.708], [6.327, 1.685, 5.311], [5.993, 0.391, 6.239], [7.054, 10.202, 9.937], [3.71, 9.822, 11.968], [0.166, 2.249, 5.944], [3.303, 5.57, 6.386], [9.681, 5.98, 14.674], [5.41, 5.811, 7.777], [2.508, 6.942, 6.803], [5.028, 0.137, 11.494], [5.196, 4.04, 10.786], [7.748, 8.875, 9.384], [2.224, 7.022, 8.396], [3.272, 8.268, 6.311], [9.987, 6.098, 8.041], [8.67, 9.215, 6.602], [1.891, 0.118, 5.77], [8.636, 8.212, 10.58], [4.352, 3.371, 7.647], [7.382, 1.121, 12.144], [10.084, 5.055, 5.639], [0.534, 0.724, 6.474], [9.82, 4.373, 10.125], [1.067, 7.062, 6.092], [2.726, 0.719, 12.036], [5.529, 6.715, 13.202], [8.748, 9.251, 8.223], [8.274, 3.358, 5.23], [9.363, 3.619, 7.669], [5.638, 2.512, 8.236], [3.783, 3.39, 11.319], [6.616, 10.425, 11.479], [2.95, 6.105, 12.915], [10.48, 3.857, 11.488], [4.597, 10.316, 5.671], [0.81, 0.624, 8.103], [6.348, 6.304, 8.977], [2.678, 2.16, 11.221], [1.524, 6.486, 12.378], [2.168, 0.381, 8.993], [7.698, 5.417, 8.972], [7.733, 6.368, 12.005], [1.572, 9.498, 9.686], [4.047, 6.966, 14.392], [8.836, 3.326, 15.23], [5.644, 2.342, 17.51], [2.357, 0.818, 22.166], [5.725, 7.965, 17.645], [4.806, 8.196, 15.832], [4.106, 7.217, 22.597], [4.106, 10.024, 22.538], [7.605, 10.026, 22.546], [7.608, 1.967, 22.596], [4.106, 4.774, 22.543], [6.854, 4.33, 16.826], [5.159, 6.134, 18.0], [3.884, 3.62, 18.95], [9.346, 4.821, 20.59], [5.846, 10.047, 17.223], [9.355, 7.542, 20.782], [9.356, 0.82, 22.168], [5.855, 10.069, 20.584], [1.993, 8.855, 16.691], [10.105, 8.27, 15.849], [7.535, 2.394, 16.776], [1.799, 5.978, 18.042], [2.357, 6.068, 22.17], [0.518, 0.16, 15.068], [9.292, 6.033, 17.594], [9.345, 10.069, 20.584], [0.741, 4.321, 16.183], [7.604, 4.776, 22.551], [5.855, 4.82, 20.589], [5.858, 0.819, 22.17], [9.289, 2.959, 17.742], [4.787, 4.39, 17.233], [4.113, 8.459, 18.902], [4.106, 1.965, 22.596], [0.607, 3.405, 21.07], [9.746, 1.301, 18.725], [2.616, 2.177, 18.38], [2.354, 4.816, 20.588], [3.909, 9.174, 13.438], [4.108, 8.654, 21.067], [2.357, 2.29, 20.778], [5.856, 7.542, 20.784], [2.354, 10.065, 20.583], [5.726, 0.722, 18.744], [10.765, 4.727, 17.951], [0.604, 10.024, 22.536], [0.607, 7.217, 22.596], [3.801, 0.801, 18.908], [7.729, 1.277, 18.627], [0.607, 8.654, 21.066], [0.413, 8.371, 18.9], [7.606, 3.41, 21.073], [9.092, 8.127, 17.798], [7.608, 7.218, 22.598], [4.107, 3.405, 21.07], [0.798, 3.033, 19.033], [8.029, 5.638, 15.947], [0.608, 1.965, 22.595], [9.355, 6.071, 22.173], [5.859, 2.292, 20.784], [7.481, 8.462, 18.878], [10.529, 3.972, 14.411], [5.857, 6.07, 22.174], [9.356, 2.293, 20.782], [0.605, 4.775, 22.541], [3.112, 0.652, 15.57], [2.269, 7.807, 18.383], [4.234, 5.397, 15.532], [2.356, 7.539, 20.78], [7.47, 7.444, 16.452], [7.606, 8.659, 21.07], [3.096, 2.234, 15.008], [1.054, 0.859, 17.706], [6.972, 1.316, 15.2], [5.124, 10.362, 15.131], [1.671, 2.799, 14.144], [4.563, 2.292, 14.229], [3.134, 3.07, 16.584], [9.47, 10.149, 17.421], [7.424, 2.665, 13.516], [0.659, 10.002, 16.492], [7.167, 4.981, 14.206], [6.862, 9.003, 12.281]]}, "run_times": ["melt and quench of 2 cells with the learned potential PET-MAD, 64 runs (156 atoms): 1,928 to 7,287 s each on 4 vCPUs (AMD EPYC, Intel Xeon).", "r²SCAN relaxation, 128 runs (156 atoms): 80 to 894 s each on 16 vCPUs (AMD EPYC, Intel Xeon).", "HSE06 single point, 4 runs (156 atoms): 507 to 569 s each on 16 vCPUs (AMD EPYC)."]}